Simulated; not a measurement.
{"formula": "RbBi(SO4)2", "space_group": "R-3", "property": "band gap", "method": {"name": "HSE06, without phonons or spin–orbit coupling, but for the values that name the coupling", "program": "dft", "known_error": "In our tests on 56 compounds of Tl, Pb or Bi, HSE06 without spin–orbit coupling missed the measured gap by 0.5 eV on average, and was usually too wide."}, "notes": ["HSE06's band edges were sought on its k-mesh, at points where the ground state's bands lie at or near their edges, and where its own levels pointed to a narrower gap. So a place that symmetry doesn't fix is usually taken from those bands, and is only rough.", "The change that spin–orbit coupling makes to the gap is from HSE06 made self-consistent with it.", "In our tests on 16 gaps under 4 eV, HSE06 with the coupling was 0.2 eV narrower than measured on average, and it can be 1 eV narrower in an ionic crystal.", "Coordinates of k are in the reciprocal axes of the conventional cell."], "structure": {"cell": {"a": 5.11, "c": 24.616}, "sites": [["Rb", "3a", 0, 0, 0], ["Bi", "3b", 0, 0, 0.5], ["S", "6c", 0, 0, 0.2451], ["O", "6c", 0, 0, 0.3039], ["O", "18f", -0.0076, 0.2703, 0.2237]], "relaxed_in": "r²SCAN", "starting_structure": "a calculated one, made by putting other elements into a structure from the Materials Project or the Crystallography Open Database and relaxing it with the learned potential PET-OMat"}, "values": {"band_gap_eV": 6.01, "gap_type": "indirect", "valence_top_at": "near k = (0.31, −0.27, 0.46)", "conduction_bottom_at": "zone-boundary point k = (0, 0, 1.5)", "least_direct_gap_eV": 6.08, "least_direct_gap_at": "zone-boundary point k = (0, 0, 1.5)", "band_gap_with_spin_orbit_eV": 4.62, "least_direct_gap_with_spin_orbit_eV": 4.68}, "ground_state": {"method": "r²SCAN", "program": "dft", "energy_above_hull_meV_per_atom": 0, "band_gap_eV": 5.08, "band_gap_with_spin_orbit_eV": 3.73, "magnetic_order": "none"}, "run_times": {"this_property": ["HSE06 single point with band energies, 2 runs (12 atoms): 11 s (25 k-points, bands at 2 k-points) and 14 s (32 k-points, bands at 3 k-points) on 16 vCPUs (AMD EPYC).", "HSE06+SOC single point with band energies (12 atoms, 25 k-points, bands at 2 k-points): 56 s on 16 vCPUs (AMD EPYC).", "Together these used 22 vCPU-minutes."]}}